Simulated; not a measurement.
{"formula": "KNa2BN2", "space_group": "I4/mmm", "property": "elastic stiffness", "method": {"name": "r²SCAN, from the stresses under strains of about 1% with the atoms relaxed, at 0 K", "program": "dft", "known_error": "In our tests of r²SCAN on semiconductors and insulators without moments, the bulk modulus was typically 6% from the measured one (167 crystals), and the shear modulus 4%, mostly too high (57)."}, "notes": ["The constants are the independent ones, in Voigt's notation, with x along a and y in the plane of a and b.", "The first three moduli are a polycrystal's, as Hill's means of Reuss's and Voigt's bounds, and they give the sound speeds and the Debye temperature. The hydrostatic bulk modulus is a single crystal's, in the limit of zero pressure. The minimum conductivity is Cahill's estimate of what vibrations alone would carry in the same solid fully disordered, at high temperature, and isn't the crystal's.", "An elastically stable crystal can still have unstable vibrations.", "The remaining notes are on the crystal's structure and ground state.", "The gap in r²SCAN is typically 20 to 30% too narrow, by our tests."], "caution": "Some of these results are doubtful; see the notes after them.", "structure": {"cell": {"a": 4.206, "c": 10.272}, "sites": [["K", "2a", 0, 0, 0], ["Na", "4d", 0, 0.5, 0.25], ["B", "2b", 0, 0, 0.5], ["N", "4e", 0, 0, 0.3691]], "relaxed_in": "r²SCAN", "starting_structure": "a calculated one from the Materials Project"}, "values": {"bulk_modulus_GPa": 48.3, "shear_modulus_GPa": 9.5, "young_modulus_GPa": 26.6, "poisson_ratio": 0.41, "elastically_stable": true, "elastic_constants_GPa": {"C11": 85.4, "C12": 19.8, "C13": 36.1, "C33": 81.8, "C44": 0.8, "C66": 29.6}, "density_g_per_cm3": 2.26, "hydrostatic_bulk_modulus_GPa": 48.2, "bulk_modulus_bounds_GPa": [48.2, 48.5], "shear_modulus_bounds_GPa": [2.0, 16.9], "universal_anisotropy_index": 38, "bulk_over_shear_modulus": 5.11, "young_moduli_along_x_y_z_GPa": [69.3, 69.3, 57.0], "linear_compressibilities_along_x_y_z_per_TPa": [7.62, 7.62, 5.5], "longitudinal_sound_speed_km_per_s": 5.19, "transverse_sound_speed_km_per_s": 2.04, "mean_sound_speed_km_per_s": 2.32, "debye_temperature_K": 279, "minimum_lattice_thermal_conductivity_W_per_m_K": 0.84}, "ground_state": {"method": "r²SCAN", "program": "dft", "energy_above_hull_meV_per_atom": 0, "magnetic_order": "none"}, "notes_on_the_results": {"notes": ["The crystal is so anisotropic that its polycrystal's shear modulus, and what follows from that, is only a rough guide. The stiffness against the strain ε₄ is so near zero that a small error could make the crystal unstable.", "With so soft a strain, the shear modulus, and all that follows from that, is rough."]}, "run_times": {"this_property": ["r²SCAN relaxation in a fixed cell for the elastic constants, 5 runs (6 atoms, 200 k-points): from 7 s (1 step) to 18 s (4 steps) on 4 vCPUs (AMD EPYC), summing to 68 s."]}}